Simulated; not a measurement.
{"property": "adsorption energy", "adsorbate": "Hf(OMe)4", "adsorbate_name": "tetramethoxohafnium", "adsorbate_formula": "C4H12HfO4", "surface": "amorphous SiO₂ with 4.1 OH per nm²", "series": ["Adsorption of compounds of Hf on amorphous SiO₂ with 4.1 OH per nm², changing the ligands", "Adsorption of Hf(OMe)4 on hydroxylated amorphous oxides, changing the oxide", "Adsorption of Hf(OMe)4 on the metals, nitrides and oxides that meet in selective deposition, changing the surface", "Adsorption of Hf(OMe)4 on amorphous SiO₂, changing how the surface is ended"], "definition": "The energy of the slab with one adsorbate, less those of the relaxed clean slab and the free adsorbate, so that a negative one means binding. It has no zero-point, thermal or spin–orbit term.", "method": "Plane-wave PAW DFT, with a dipole correction and Gaussian smearing of 0.01 eV, extrapolated to none. r²SCAN+rVV10 relaxed the slabs at a cutoff of 570 eV with the Γ point. rev-vdW-DF2, RPBE-D3, HSE06-D3 and ωB97M-V are self-consistent single points on those structures, at 510 eV (570 for ωB97M-V). D3 is the dftd3 library's, with zero damping for RPBE and Becke–Johnson damping for HSE06. The free adsorbate is in a box, at Γ, relaxed from a conformer that the learned potential OrbMol chose. The DFT code's cutoffs are the middle of a smooth edge, and its single points have its search for lower electronic states. The slab's runs have no spin, and that with the adsorbate was tested for a magnetic state.", "slab": "The slab was cut from a glass that the learned potential PET-MAD-S 1.6 quenched from the melt, and that r²SCAN+rVV10 relaxed to zero stress. Its lower part is held, and the cut bonds there are capped with H or OH. That potential chose which silanols to condense, and annealed the top, and r²SCAN+rVV10 then chose among several forms. Its cell has 60 O, 29 Si and 12 H, and one adsorbate on one side, which is 0.69 per nm².", "search": "The learned potential PET-MAD with D3 and another learned potential proposed poses from 240 starts and 48 further moves. DFT took a few steps in 11 trials, and went on to relax 5. The search was for the whole molecule, and didn't look for its reactions, whose products may lie much lower. Whichever whole structure was lowest was relaxed further, with a tolerance of 0.005 eV/Å. DFT also started from the structure that was found for Ti(OMe)4 on the same slab, with its metal replaced. Starts were put in contact, so a barrier may lie between the gas and a structure here.", "known_errors": "Against 14 measured energies of small molecules on hydroxylated silica, r²SCAN+rVV10 failed our check. It missed them by 0.51 eV on average (95% of their mean), mostly binding too strongly, and changes between like cases by 0.30 eV (326%). The other methods' errors in the energies were 83% in rev-vdW-DF2, 78% in RPBE-D3, 101% in HSE06-D3 and 93% in ωB97M-V. All but one of those cases set a powder against the best site of a small patch of glass, which has deep hollows and strained Si. They leave out additions across a Si–O bond, by a rule made after the first results. On quartz, the one crystal, r²SCAN+rVV10's error was 5%. None of those adsorbates had Hf. In 76 adsorptions of molecules on silicon and, less often, its oxide and nitride, mostly weak ones, the mean differences from our values corrected to CCSD(T) were 8% (0.05 eV) for r²SCAN+rVV10, 10% for rev-vdW-DF2, 12% for ωB97M-V, 15% for RPBE-D3 and 17% for HSE06-D3. In 70 random cases, two searches that were at least as thorough as this one differed by over 0.05 eV in five (by up to 1.2 eV, or about 50%), and in a sixth only one of them found a minimum with the molecule whole. So a lower structure is missed in a few per cent or more. In 25 cases, 1.3 to 2 times the area moved the energy by 0.02 eV on average (1%), and 0.19 at most. In 27 cases on nine crystalline faces, a slab half as thick again moved it by 0.01 eV on average (1%) and 0.08 at most, but on rutile TiO₂(110) the thickness moved it by up to 0.3 eV (12%). ", "notes": ["This is one patch of 1.5 nm² of one glass, whose sites differ from each other and from other patches'. It has strained small rings, and hollows about 5 Å deep.", "The energies count from a single molecule, but its vapour can be largely dimers or larger clusters, from which it would bind less strongly.", "The energies here count from a higher, metastable form."], "adsorption_energy_eV": {"r²SCAN+rVV10": -1.75, "rev-vdW-DF2": -1.45, "RPBE-D3": -1.19, "HSE06-D3": -1.56, "ωB97M-V": -1.76}, "agreement": "The 5 functionals agree on the sign. They span 0.57 eV, or 33% of r²SCAN+rVV10's value.", "log10_of_the_desorption_rate_per_s": {"about": "Only an estimate, which takes the binding energy for the barrier. Its prefactor of 1e16 per second is assumed, and could be off by two or three powers of ten. Each 0.1 eV of error in the energy is about another, and r²SCAN+rVV10 mostly binds too strongly, so the true rate is probably higher, and may lie outside the range. A reaction may come first.", "150 °C": {"r²SCAN+rVV10": -5, "range_over_the_functionals": [-5, 2]}, "300 °C": {"r²SCAN+rVV10": 1, "range_over_the_functionals": [1, 6]}}, "in_r²SCAN+rVV10": {"geometry": {"about": "A bond here is a distance within 0.4 Å of the sum of two covalent radii, or 0.3 Å with H.", "binding": "Its Hf is bonded to 2 O of the surface; 1 of its O is bonded to 1 Si of the surface. It accepts 1 hydrogen bond.", "bonds_to_the_surface": {"adsorbate Hf (which had bonds to 4 O) to surface O (which had bonds to 2 Si)": {"ang": [2.17], "bond_index_ICOBI": [0.44]}, "adsorbate O (which had bonds to 1 C and 1 Hf) to surface Si (which had bonds to 4 O)": {"ang": [1.74], "bond_index_ICOBI": [0.61]}, "adsorbate Hf (which had bonds to 4 O) to surface O (which had bonds to 1 H and 1 Si)": {"ang": [2.52], "bond_index_ICOBI": [0.2]}}, "hydrogen_bonds_ang": [{"surface O–H···O": 1.71}], "height_of_its_lowest_O_over_the_outermost_O_ang": 0.05, "its_most_changed_bonds_free_and_adsorbed_ang": {"Hf–O": [[1.916, 2.244], [1.916, 2.003], [1.916, 1.933], [1.916, 1.932]], "C–O": [[1.392, 1.443], [1.392, 1.424], [1.391, 1.402], [1.391, 1.401]]}, "angles_free_and_adsorbed_deg": {"at its bonded O": [[179.8], [123.2]]}, "largest_move_in_the_slab_but_for_H_ang": {"O": 1.8}, "shortest_distance_to_its_periodic_images_ang": 5.07}, "parts_of_the_energy_eV": {"straining_the_slab": 2.86, "straining_the_adsorbate": 2.0, "between_its_periodic_images_without_the_slab": -0.01, "joining_the_two_in_those_shapes": -6.6}, "rVV10's_term_within_the_whole_eV": -0.6, "bader_charges_e": {"net_on_the_adsorbate's_atoms": -0.01, "at_its_closest_bonds_before_and_after": {"surface O (which had bonds to 2 Si)": [-1.67, -1.62], "adsorbate O (which had bonds to 1 C and 1 Hf)": [-1.27, -1.38], "surface Si (which had bonds to 4 O)": [3.35, 3.35], "adsorbate Hf (which had bonds to 4 O)": [2.65, 2.68]}}, "dipole_of_the_free_adsorbate_debye": 0.01, "shift_of_the_vacuum_level_on_adsorption_eV": -0.78, "other_relaxed_structures": [{"binding": "Its Hf is bonded to 1 O of the surface; 1 of its O is bonded to 1 Si of the surface. It accepts 1 hydrogen bond.", "closest_bonds": ["adsorbate Hf (which had bonds to 4 O) to surface O (which had bonds to 2 Si), 2.35 Å", "adsorbate O (which had bonds to 1 C and 1 Hf) to surface Si (which had bonds to 4 O), 1.88 Å"], "energy_from_the_same_zero_eV": -1.39}, {"binding": "No atom of it is within bonding distance of the surface. It accepts 2 hydrogen bonds.", "energy_from_the_same_zero_eV": -1.32}, {"binding": "Its Hf is bonded to 1 O of the surface. It accepts 1 hydrogen bond.", "closest_bonds": ["adsorbate Hf (which had bonds to 4 O) to surface O (which had bonds to 1 H and 1 Si), 2.37 Å"], "energy_from_the_same_zero_eV": -1.32}], "structure": {"about": "In Å, from the slab's nearest atom, with z along the outward normal.", "cell_ang": [[12.048, 0.0, 0.0], [-0.184, 12.041, 0.0], [0.0, 0.0, 35.0]], "adsorbate": ["Hf 2.43 -1.97 1.20", "C 2.65 -1.76 4.31", "O 3.10 -1.62 2.98", "H 2.49 -0.77 4.75", "H 1.70 -2.31 4.36", "H 3.39 -2.29 4.91", "C 1.48 -4.68 2.64", "O 1.48 -3.53 1.84", "H 1.67 -5.57 2.02", "H 0.51 -4.80 3.12", "H 2.26 -4.63 3.41", "C 1.07 0.61 2.13", "O 1.28 -0.34 1.08", "H 0.57 1.49 1.73", "H 2.02 0.93 2.56", "H 0.45 0.18 2.92", "C 5.09 -0.08 1.31", "O 4.49 -1.24 0.70", "H 5.00 0.78 0.65", "H 6.13 -0.28 1.53", "H 4.54 0.10 2.23"], "nearest_atoms_of_the_slab": ["H 0.00 0.00 0.00", "Si 5.00 -1.92 -0.82", "O 3.59 -3.06 -0.27", "O 6.38 -0.99 -0.83", "O 0.77 -2.55 -0.59", "O 3.21 2.54 0.27", "O -0.74 -0.17 -0.63", "O 0.71 2.70 -0.64", "H 0.10 -1.85 -0.77", "O 4.11 -1.15 -1.96", "O 1.79 -4.97 -0.63", "H -0.58 -6.59 0.51", "Si 0.44 -4.14 -0.89", "O -0.74 -4.77 0.04", "H 3.35 3.44 0.59", "O 2.47 0.91 -1.63", "O 4.15 -5.71 -0.03", "O 5.76 -3.34 -1.42", "O -0.61 -7.55 0.65", "Si 2.25 2.41 -1.03", "Si -0.70 3.53 -0.64", "O -1.80 2.34 -0.52", "O 8.71 0.24 -0.60", "Si 7.51 -0.17 -1.61", "Si 3.33 -4.57 -0.85", "O 7.00 1.24 -2.27", "Si 3.51 0.18 -2.64", "O 4.57 1.31 -3.07"]}}, "orbital_levels_from_the_vacuum_eV": {"about": "A thin slab's edges differ from a thick crystal's, and may be those of either face. An empty level within 1.2 eV of the vacuum is left out.", "r²SCAN+rVV10": {"clean_slab_over_the_whole_zone": {"highest_filled": -8.15, "lowest_empty": -1.94}, "free_adsorbate": {"highest_filled": -6.27}, "with_the_adsorbate_on_the_mesh": {"highest_filled": -6.43, "lowest_empty": -1.25, "shares_of_those_on_the_adsorbate": [0.96, 0.07]}}, "HSE06": {"clean_slab_over_the_whole_zone": {"highest_filled": -9.09, "lowest_empty": -1.75}, "free_adsorbate": {"highest_filled": -7.11}, "with_the_adsorbate_on_the_mesh": {"highest_filled": -7.23, "shares_of_those_on_the_adsorbate": [0.97]}}}, "runs_below": "They are those on the slab with its adsorbate, and any that ran out of memory. The references' had like inputs, and are left out with their warnings. The first steps were stopped after six on purpose, which the DFT code can call a failure.", "run_times": ["run in the DFT code that needed more memory, 6 runs: 59 to 803 s each on 8 vCPUs (AMD EPYC, AMD EPYC 9755).", "relaxations with a learned potential, and not DFT (122 atoms): 65 s on one shared H100.", "search for poses with the learned potential PET-MAD-S 1.6.0 and D3 (122 atoms): 1,582 s on 16 vCPUs (AMD EPYC).", "r²SCAN+rVV10 first steps from several poses in the DFT code, 3 runs (122 atoms): 207 to 581 s each on 8 vCPUs (AMD EPYC).", "r²SCAN+rVV10 relaxation, 6 runs (122 atoms): 183 to 895 s each on 8 vCPUs (AMD EPYC, AMD EPYC 9755).", "r²SCAN+rVV10 single point, 4 runs (122 atoms): 73 to 283 s each on 16 vCPUs (AMD EPYC, AMD EPYC 9755).", "rev-vdW-DF2 and RPBE single points (122 atoms): 68 s on 8 vCPUs (AMD EPYC 9755).", "HSE06 single point (122 atoms): 682 s on 8 vCPUs (AMD EPYC 9755).", "ωB97M-V single point (122 atoms): 1,335 s on 16 vCPUs (AMD EPYC 9755)."]}